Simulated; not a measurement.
{"step": "CH3* → CH2* + H*", "covered_by": "CH3*, 14 in the cell, or 8.9 a nm²", "face": "IrSi(011)", "about": "Part of a network of reactions for the thermal atomic layer deposition of IrSi on itself. The slab was cut from the crystal at rev-vdW-DF2's lattice (a = 5.556, b = 3.295, c = 6.265 Å), and is 7.4 Å thick, with its lowest 50% of atoms held and Si outermost. In rev-vdW-DF2 it had the lowest surface energy, by only 1 to 3%, of 38 endings of 9 low-index faces that aren't polar, each in its smallest cell, at chemical potentials midway between those of the film's equilibria with its two neighbouring solids. In rev-vdW-DF2's tests of this slab with Cl, CO and an adatom, a finer k-mesh than the energies' moved an energy of adsorption by up to 0.03 eV (1.6%), and more held layers by 0.07 eV (4.1%), where the percentages are of those energies' mean size.", "method": "Plane-wave PAW DFT in our DFT code. rev-vdW-DF2 made the structures and vibrations, from starts that learned potentials proposed, and r²SCAN+rVV10, optB88-vdW and RPBE are single points on those structures. optB88-vdW is close kin to rev-vdW-DF2, so their agreement shows little. RPBE has no dispersion, so it binds large fragments too weakly, to the slab and to each other. A star marks what is adsorbed. Energies are electronic, with no zero-point energy unless they say so. PET-MAD ran with D3 dispersion. The slab is Ir48Si48, with its lowest 48 atoms held, in a cell of 1.57 nm² by 22.5 Å, with a dipole correction. Its k-mesh is 2×2 shifted for structures and 2×2 shifted for energies, which are extrapolated from a Gaussian smearing of 0.2 eV. Each energy had a search for lower electronic states. rev-vdW-DF2's also tested for a magnet, and the other methods have spin only where it found one. In a bond or a structure the slab's atoms are marked (s) and the layer's (l), and z is from the slab's highest atom under the layer alone. Atoms count as bonded within 1.22 times the sum of their covalent radii plus 0.1 Å, and hollows of different stacking aren't told apart. Wavenumbers are with the slab held still, so by the reduced mass the stretch of a bond to one of its atoms is too low, by up to about half where that atom is much the lighter. The layer is held still too, so the stretch of a heavy atom's bond to one of its light atoms can be several times too low. The layer's copies are spectators, and whatever the equation names is added to them. Every structure has that same count, which stay whole on the slab but are arranged anew, and its energy is taken against the layer alone, as its own search arranged it, which needn't be the lowest way. What is added can squeeze the spectators into the rest of a small cell, which can cost more than on a wide face at this coverage. Only a metal atom that is added, bare or in a complex, may bond to spectators, and not if one of its ligands is their like. Any other bond to one counts as another species, and so as another step. Whether such a layer would form, or last at a process's temperature, isn't tested here. Each reactant and product is at its lowest found, in a cell of its own with the whole layer.", "the_layer_alone_in_rev-vdW-DF2": {"copies_by_their_bonds": {"C to 1 Si": 8, "C to 1 Ir": 6}}, "search": "The learned potential PET-MAD began 18 scans and 40 guesses with the bonds half made, tried tops in 64 further arrangements of the spectators, and refined the lowest. DFT tried 3 of its lowest paths, and a lower one may exist. Moves between sites, of the spectators too, are taken to be faster than the step.", "known_errors": ["Against 15 barriers of small molecules on Ru, Rh, Ir and NiAl, derived from measurements (three are those of functionals that match molecular beams, one of them RPBE), the mean absolute error was 0.41 eV (46% of the mean size) in rev-vdW-DF2, 0.50 (55%) in r²SCAN+rVV10, 0.35 (39%) in optB88-vdW and 0.16 (18%) in RPBE. On average rev-vdW-DF2 put the 7 from the gas 0.56 eV (77%) too low, the 5 splittings on the surface 0.29 eV (31%) too low and the 3 recombinations 0.28 eV (22%) too high. In rev-vdW-DF2, 29 differences between them of over 0.2 eV (0.87 on average) were 58% off, and 86% had the right sign. So rev-vdW-DF2 missed our pass mark (0.2 eV and 25%, with differences under 50% off and 85% right in sign). RPBE met it. Trends between faces are barely tested. No measured case had a halogen, a precursor or a large ligand, or was on Mo or a silicide.", "That check is of clean faces. Among spectators only two values were checked, water's binding among O on Ru and CO's barrier to burning among O on Rh (with 0.44 of a layer, against the measured 0.5), and the mean absolute error was 0.18 eV (20% of the mean size) in rev-vdW-DF2, 0.33 (37%) in r²SCAN+rVV10, 0.18 (21%) in optB88-vdW and 0.27 (30%) in RPBE. These are too few for a pass.", "A lower arrangement may exist. A fragment that is no step's reactant has seldom had such a start.", "Of 161 random states and tops on covered faces, a search twice as long from another seed found one lower by over 0.1 eV for 29 (18%), by 1.12 eV at most, and only a higher one for 25. It found one for 1 of the 2 that had none.", "In 14 random cases with no spin in the narrower cells, VASP's r²SCAN+rVV10 gave the saddles' heights over their two ends within 0.008 eV of this program's on average (1.0% of their mean size), and 0.04 eV at worst."], "outcome": "The top is a saddle that was converged on DFT's forces, with a negative curvature along its mode. DFT relaxations from its two sides gave the structures before and after it. Those could stop at 0.05 eV/Å, so either may be a shelf and no true minimum.", "top_above_the_reactants_eV": {"covered": {"rev-vdW-DF2": 0.45, "r²SCAN+rVV10": 0.44, "optB88-vdW": 0.56, "RPBE": 0.44, "range": "0.12 eV, 25% of their mean size (0.12 eV without RPBE)"}, "clean": {"rev-vdW-DF2": 1.09, "r²SCAN+rVV10": 1.09, "optB88-vdW": 1.16, "RPBE": 1.27}}, "top_above_the_products_eV": {"covered": {"rev-vdW-DF2": 0.99, "r²SCAN+rVV10": 1.04, "optB88-vdW": 1.01, "RPBE": 0.98, "range": "0.06 eV, 6% of their mean size (0.05 eV without RPBE)"}, "clean": {"rev-vdW-DF2": 0.49, "r²SCAN+rVV10": 0.65, "optB88-vdW": 0.39, "RPBE": 0.4}}, "reaction_energy_eV": {"covered": {"rev-vdW-DF2": -0.55, "r²SCAN+rVV10": -0.6, "optB88-vdW": -0.44, "RPBE": -0.54, "range": "0.16 eV, 30% of their mean size (0.16 eV without RPBE)", "signs": "agree"}, "clean": {"rev-vdW-DF2": 0.6, "r²SCAN+rVV10": 0.44, "optB88-vdW": 0.77, "RPBE": 0.86}}, "rise_of_the_top_from_the_clean_face_eV": {"rev-vdW-DF2": 0.59, "r²SCAN+rVV10": 0.64, "optB88-vdW": 0.67, "RPBE": 0.99, "range": "0.40 eV, 55% of their mean size (0.08 eV without RPBE)", "signs": "agree"}, "rates": {"about": "By transition-state theory, at kT/h over the highest in free energy of the top and the two sides, with no tunnelling, diffusion or count of equivalent paths. Where two fragments meet, a constant is per site, and is to be multiplied by both coverages. The adsorbate's atoms vibrate harmonically on a rigid slab, with imaginary modes and those under 50 cm⁻¹ raised to that, which understates the entropy of what is loosely bound. They leave out the layer's own vibrations and the entropy of its arrangements.", "°C": [200, 300, 400], "forward": {"rev-vdW-DF2_zero_point_change_to_the_top_eV": -0.12, "rev-vdW-DF2_prefactor_over_the_top_at_300_°C_per_s": "6.6e+12", "log10_rate_constant_per_s": {"rev-vdW-DF2": [9.3, 9.9, 10.4], "r²SCAN+rVV10": [9.3, 10.0, 10.4], "optB88-vdW": [8.0, 8.9, 9.5], "RPBE": [9.3, 10.0, 10.4], "range": [1.3, 1.1, 0.9], "range_without_RPBE": [1.3, 1.1, 0.9]}}, "backward": {"rev-vdW-DF2_zero_point_change_to_the_top_eV": -0.02, "rev-vdW-DF2_prefactor_over_the_top_at_300_°C_per_s": "9.3e+12", "log10_rate_constant_per_s": {"rev-vdW-DF2": [2.6, 4.4, 5.7], "r²SCAN+rVV10": [2.1, 4.0, 5.4], "optB88-vdW": [2.4, 4.3, 5.6], "RPBE": [2.7, 4.5, 5.8], "range": [0.6, 0.5, 0.4], "range_without_RPBE": [0.5, 0.4, 0.3]}}}, "in_rev-vdW-DF2": {"apart": {"CH3*": "C to 1 Ir", "CH2*": "C to 2 Ir", "H*": "H to 1 Ir"}, "along_the_path": {"before": {"eV_against_the_top_on_the_structures_mesh": -0.45, "parting_C1–H2_Å": 1.1, "bonded": "C to 1 Ir"}, "top": {"eV_against_the_top_on_the_structures_mesh": 0.0, "parting_C1–H2_Å": 1.68, "bonded": "C to 2 Ir; H to 1 Ir"}, "after": {"eV_against_the_top_on_the_structures_mesh": -0.06, "parting_C1–H2_Å": 2.13, "bonded": "C to 2 Ir; H to 1 Ir"}}, "at_the_top": {"bonds_to_the_slab_Å": {"C1–Ir(s)": [2.06, 2.19], "H2–Ir(s)": [1.62]}, "own_bonds_Å": {"C1–H3": 1.09, "C1–H4": 1.09}, "bader_charge_e": -0.19, "bader_charges_e": {"C1": -0.23, "H2": 0.0, "H3": 0.02, "H4": 0.02}, "work_function_eV": {"the_layer_alone": 4.3, "with_it": 4.2}, "wavenumbers_cm-1": "561i 278 409 512 598 760 963 1051 1393 2083 3019 3087", "to_the_nearest_spectators_Å": ["H3–H(l) 1.77", "H3–H(l) 1.80", "H4–H(l) 2.01"], "structure_Å": "C1 0.00 0.00 0.58; H2 0.96 -1.37 0.75; H3 -0.57 -0.45 1.40; H4 0.71 0.73 1.00; Ir(s) -1.01 0.58 -1.12; Ir(s) 0.97 -1.33 -0.87; H(l) -2.06 -0.57 2.35; H(l) -0.98 -2.19 1.27; H(l) 1.46 2.58 1.14"}}, "run_times": ["a search for a fragment's layers with the learned potential PET-MAD (176 atoms): 4,402 s on 16 vCPUs (AMD EPYC).", "anneals by molecular dynamics, and relaxations with a learned potential, and not DFT (152 atoms): 132 s on one shared H100.", "relaxations with a learned potential, and not DFT (152 atoms): 1 s on one shared H100.", "rev-vdW-DF2 relaxation of a slab in our DFT code, 4 runs (152 atoms): 154 to 373 s each on 16 vCPUs (AMD EPYC).", "rev-vdW-DF2 single point on a slab in our DFT code, with a search for lower electronic states, 4 runs (152 to 156 atoms): 89 to 368 s each on 16 vCPUs (AMD EPYC, Intel Xeon).", "a search for a fragment's poses with the learned potential PET-MAD (100 atoms): 316 s on 16 vCPUs (AMD EPYC).", "a search for a step's saddles with the learned potential PET-MAD, 2 runs (100 to 156 atoms): 758 to 1,859 s each on 16 vCPUs (AMD EPYC, Intel Xeon).", "a search for a fragment's poses among spectators with the learned potential PET-MAD (156 atoms): 509 s on 16 vCPUs (AMD EPYC).", "rev-vdW-DF2 search for a saddle and its ends in our DFT code, with the learned potential PET-MAD choosing the steps (156 atoms): 950 s on 16 vCPUs (AMD EPYC).", "r²SCAN+rVV10 single point on a slab in our DFT code, with a search for lower electronic states, 2 runs (152 to 156 atoms): 128 to 145 s each on 16 vCPUs (AMD EPYC).", "optB88-vdW single point on a slab in our DFT code, with a search for lower electronic states, 2 runs (152 to 156 atoms): 60 to 97 s each on 16 vCPUs (Intel Xeon).", "RPBE single point on a slab in our DFT code, with a search for lower electronic states, 2 runs (152 to 156 atoms): 62 to 70 s each on 16 vCPUs (Intel Xeon).", "rev-vdW-DF2 force constants of an adsorbate by finite differences in our DFT code (156 atoms): 599 s on 16 vCPUs (Intel Xeon)."]}